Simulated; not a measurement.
{"formula": "Sr2Pd3AuZn4", "space_group": "P-4m2", "property": "orbital make-up of the electronic states", "method": {"name": "r²SCAN, with Löwdin's projections of the states", "program": "our DFT code", "known_error": "In our tests on 61 crystals, our DFT code and VASP agreed within 0.05 eV on a centre and 1 point on a share nine times in ten, but another choice of orbitals often changes a share by 10 to 60% of itself, and typically moves a centre by 0.1 eV, or by 0.3 for an early metal's d and 0.7 for a metal's p."}, "notes": ["Our DFT code projects the states on free atoms' orbitals, made orthogonal by Löwdin's method, and our own script averages over energy, so counts and shares are approximate.", "A shell's centre is the mean energy of the middle 80% of its filled states, over all its element's atoms, and its marks are the means around their 10% and 90% points. Its count includes its share of the bonds, so a formally empty shell has one too.", "In our tests against measurement (in arXiv:1505.05245 and arXiv:2007.11150), r²SCAN put the d states of Zn and Cd 1.6 to 3.2 eV too high.", "Energies are from the Fermi level, and states are counted down to −12 eV, or −17 for Zn 3d. A shell may have gaps between its marks, so its centre is a mean and needn't be a level. Weight in a distant band can pull a mark far out, and the centre too.", "Densities of states are of both spins, and are converged to about 5%, except beside narrow peaks and in dips. Those at the Fermi level are averaged over about 0.1 eV, so beside a steep edge they take in its tail.", "The empty d shell of Sr is projected on for the shares, and not for the counts.", "The d shell of Sr is wide enough to take in part of the neighbours' states, so its weight at the Fermi level can be too high.", "These states are calculated without spin–orbit coupling, which would split Au 5d."], "caution": "Some of these results are doubtful; see the notes after them.", "structure": {"cell": {"a": 4.449, "c": 10.145}, "sites": [["Sr", "2g", 0, 0.5, 0.2484], ["Pd", "1a", 0, 0, 0], ["Pd", "2g", 0, 0.5, 0.6208], ["Au", "1b", 0.5, 0.5, 0], ["Zn", "1c", 0.5, 0.5, 0.5], ["Zn", "1d", 0, 0, 0.5], ["Zn", "2g", 0, 0.5, 0.8694]], "relaxed_in": "r²SCAN", "starting_structure": "a calculated one from the Alexandria database"}, "values": {"filled_shells": {"Pd 4d": {"electrons_per_atom": 9.7, "centre_eV": -3.02, "lower_mark_eV": -4.5, "upper_mark_eV": -2.2}, "Au 5d": {"electrons_per_atom": 9.8, "centre_eV": -4.93, "lower_mark_eV": -6.4, "upper_mark_eV": -3.6}, "Zn 3d": {"electrons_per_atom": 10.0, "centre_eV": -7.39, "lower_mark_eV": -7.6, "upper_mark_eV": -7.0}}, "states_at_the_fermi_level_per_eV_per_atom": 0.35, "mean_states_per_eV_per_atom_in_ranges_from_the_fermi_level": {"−1.5 to 0 eV": 0.32, "−0.3 to 0 eV": 0.31, "0 to 0.3 eV": 0.38, "0 to 1.5 eV": 0.48}, "shares_at_the_fermi_level_percent": {"Sr 4d": 25, "Pd 4d": 12, "Au 5d": 2, "Zn 3d": 1, "the rest": 60}, "states_at_the_fermi_level_per_eV_per_atom_of_its_element": {"Sr 4d": 0.45, "Pd 4d": 0.14, "Au 5d": 0.074, "Zn 3d": 0.006}}, "ground_state": {"method": "r²SCAN", "program": "our DFT code", "energy_above_hull_meV_per_atom": 46, "magnetic_order": "none"}, "notes_on_the_results": {"notes": ["Within 1.5 eV of the Fermi level the density of states, per eV and atom and averaged over about 0.1 eV, is highest (0.53) at +0.75 eV. Within 1.5 eV of the Fermi level it is lowest (0.25) at −1.10 eV.", "The rest of the states lies in shells that aren't named, such as most elements' outer s, or in no orbital, as between the atoms. At the Fermi level it is so large that the named shells are a poor description. Most metals' empty p shells aren't projected on, so their neighbours' counts and shares take in part of that weight."]}, "run_times": {"this_property": ["Our DFT code, r²SCAN single point with density of states, 2 runs (10 atoms, 256 k-points, 1,575-point k-mesh for the density of states): 32 to 34 s each on 16 vCPUs (AMD EPYC).", "Of these, the runs added for the analysis of the shells (methods run: r²SCAN) used 9.1 vCPU-minutes.", "Of these, the runs added for the analysis of the Fermi level (methods run: r²SCAN) used 8.5 vCPU-minutes.", "A calculation may also rest on runs that weren't added for it."]}}